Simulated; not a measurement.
{"series": "NbI5* + H* → NbI4* + HI* on NbSi₂(10-12)", "what_changes": "the layer that covers the face", "about": "These values are gathered from the members' own records, and the series may have further members that aren't given here. A pair of members is compared in the methods that have both. The methods disagree on it if two put it in opposite orders, each by more than any stated margin, and it's otherwise too close to tell if one is within that margin. Signs are counted likewise. A percentage is null where the mean size is within the margin. Agreement between methods doesn't show that they're right.", "quantities": [{"quantity": "the top above the reactants, in eV", "methods_and_checks": ["Plane-wave PAW DFT. rev-vdW-DF2 made the structures and vibrations, from starts that learned potentials proposed, and r²SCAN+rVV10, optB88-vdW and RPBE are single points on those structures. optB88-vdW is close kin to rev-vdW-DF2, so their agreement shows little. RPBE has no dispersion, so it binds large fragments too weakly, to the slab and to each other. A star marks what is adsorbed. Energies are electronic, with no zero-point energy unless they say so. PET-MAD ran with D3 dispersion. A covered cell keeps its whole layer, and no barrier to getting through that is counted. Against 15 barriers of small molecules on Ru, Rh, Ir and NiAl, derived from measurements (three are those of functionals that match molecular beams, one of them RPBE), the mean absolute error was 0.41 eV (46% of the mean size) in rev-vdW-DF2, 0.50 (55%) in r²SCAN+rVV10, 0.35 (39%) in optB88-vdW and 0.16 (18%) in RPBE. On average rev-vdW-DF2 put the 7 from the gas 0.56 eV (77%) too low, the 5 splittings on the surface 0.29 eV (31%) too low and the 3 recombinations 0.28 eV (22%) too high. In rev-vdW-DF2, 29 differences between them of over 0.2 eV (0.87 on average) were 58% off, and 86% had the right sign. So rev-vdW-DF2 missed our pass mark (0.2 eV and 25%, with differences under 50% off and 85% right in sign). RPBE met it. Trends between faces are barely tested. No measured case had a halogen, a precursor or a large ligand, or was on Mo or a silicide. That check is of clean faces. Among spectators only two values were checked, water's binding among O on Ru and CO's barrier to burning among O on Rh (with 0.44 of a layer, against the measured 0.5), and the mean absolute error was 0.18 eV (20% of the mean size) in rev-vdW-DF2, 0.33 (37%) in r²SCAN+rVV10, 0.18 (21%) in optB88-vdW and 0.27 (30%) in RPBE. These are too few for a pass."], "members": [{"member": "none", "rev-vdW-DF2": 1.39, "r²SCAN+rVV10": 1.46, "optB88-vdW": 1.37, "RPBE": 1.47}, {"member": "H*, 15 in the cell, or 9.8 a nm²", "note": "Its own record lists doubts. ", "rev-vdW-DF2": 1.8, "r²SCAN+rVV10": 1.83, "optB88-vdW": 1.83, "RPBE": 1.58}], "agreement": {"margin": 0.05, "all methods but RPBE": {"on_each_member's_sign": {"agree": 2, "disagree": 0}, "on_each_pair's_order": {"agree": 1, "disagree": 0}}, "all methods": {"on_each_member's_sign": {"agree": 2, "disagree": 0}, "on_each_pair's_order": {"agree": 1, "disagree": 0}}, "r²SCAN+rVV10 against rev-vdW-DF2": {"on_each_member's_sign": {"agree": 2, "disagree": 0}, "on_each_pair's_order": {"agree": 1, "disagree": 0}, "mean_difference": 0.05, "mean_absolute_difference_as_percent_of_the_mean_size": 3.1, "mean_absolute_difference_in_changes_between_members_as_percent_of_their_mean_size": 9.8}, "optB88-vdW against rev-vdW-DF2": {"on_each_member's_sign": {"agree": 2, "disagree": 0}, "on_each_pair's_order": {"agree": 1, "disagree": 0}, "mean_difference": 0.005, "mean_absolute_difference_as_percent_of_the_mean_size": 1.6, "mean_absolute_difference_in_changes_between_members_as_percent_of_their_mean_size": 12.2}, "RPBE against rev-vdW-DF2": {"on_each_member's_sign": {"agree": 2, "disagree": 0}, "on_each_pair's_order": {"agree": 1, "disagree": 0}, "mean_difference": -0.07, "mean_absolute_difference_as_percent_of_the_mean_size": 9.4, "mean_absolute_difference_in_changes_between_members_as_percent_of_their_mean_size": 73.2}}}]}